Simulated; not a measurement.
{"formula": "BiSF", "space_group": "Pnma", "property": "dielectric response", "method": {"name": "r²SCAN perturbation theory for the field, and r²SCAN+rVV10 finite displacements for the vibrations, at 0 K", "program": "dft", "known_error": "In our tests of r²SCAN on salts of Pb or Bi, without spin–orbit coupling, the static permittivity was typically 17% from the measured one and up to 68% (12 crystals), and no electronic permittivity under 10 was compared with a measurement."}, "notes": ["The indices and the reflectance, at normal incidence, hold well below the gap and above the vibrations, and the polarisability is by Clausius and Mossotti's relation. A single permittivity is a mean over directions, and the single index and the reflectance follow from the mean electronic permittivity. The principal indices are listed lowest first, and the birefringence is their spread.", "Tensors have x along a and y in the plane of a and b, and a Born tensor is that of the atom at its site's listed position, with a row for each direction of the field.", "The listed frequencies are harmonic, at Γ and transverse, with each degenerate set given once. Stability away from Γ wasn't calculated.", "The remaining notes are on the crystal's structure and ground state.", "Without spin–orbit coupling, the gap in r²SCAN+rVV10 of a compound of Pb, Bi or Po can be far wider than the real one, as it is in PbTe and Bi₂Te₃.", "With spin–orbit coupling a gap in r²SCAN+rVV10 is usually too narrow, so it needn't be nearer the real one than the gap without."], "structure": {"cell": {"a": 6.697, "b": 3.915, "c": 8.539}, "sites": [["Bi", "4c", 0.244, 0.25, 0.0888], ["S", "4c", 0.0314, 0.25, 0.8259], ["F", "4c", 0.1333, 0.25, 0.4541]], "relaxed_in": "r²SCAN+rVV10", "starting_structure": "a calculated one from the Alexandria database"}, "values": {"static_permittivity": 105, "electronic_permittivity": 8.06, "ionic_permittivity": 96.6, "refractive_index": 2.84, "principal_refractive_indices": [2.73, 2.85, 2.932], "birefringence": 0.201, "reflectance_below_the_gap": 0.229, "electronic_polarisability_Å3_per_formula_unit": 9.38, "static_permittivity_tensor": [[108, 0, 0], [0, 182, 0], [0, 0, 23.6]], "electronic_permittivity_tensor": [[8.12, 0, 0], [0, 8.59, 0], [0, 0, 7.46]], "born_charges_e": [{"site": "Bi", "mean": 5.21, "tensor": [[5.37, 0, 0.35], [0, 5.98, 0], [0.86, 0, 4.29]]}, {"site": "S", "mean": -2.76, "tensor": [[-2.81, 0, 0.3], [0, -3.01, 0], [0.08, 0, -2.47]]}, {"site": "F", "mean": -2.45, "tensor": [[-2.56, 0, -0.92], [0, -2.97, 0], [-0.57, 0, -1.81]]}], "infrared_active_frequencies_cm-1": [56, 62, 68, 95, 138, 175, 194, 251, 253, 258, 308, 327], "permittivity_that_each_adds": [1.08, 18.2, 57.8, 14.5, 0.02, 4.19, 0.62, 0.01, 0.06, 0.02, 0.06, 0.02], "other_optical_frequencies_cm-1": [28, 40, 50, 60, 77, 96, 130, 146, 171, 176, 187, 221, 238, 245, 249, 249, 267, 269, 273, 273, 293], "highest_polar_longitudinal_frequency_cm-1": 335}, "ground_state": {"method": "r²SCAN+rVV10", "program": "dft", "energy_above_hull_meV_per_atom": 3, "magnetic_order": "none"}, "notes_on_the_results": {"notes": ["Light that passes straight through the layers has indices of 2.850 and 2.932, which differ by 0.081.", "For a field straight across the layers the static permittivity is 23.6. Of the 96.6 that the ions add to the mean permittivity, 57.8 comes from the vibration at 68 cm⁻¹ (kinetic energy 41% S, 40% F and 19% Bi), 18.2 from that at 62 cm⁻¹ (70% Bi, 16% F and 14% S) and 14.5 from that at 95 cm⁻¹ (50% F, 33% Bi and 17% S). The lowest vibration that adds 0.1 or more is at 56 cm⁻¹ (91% Bi), and adds 1.08. The polar vibrations' mean frequency, weighted by what each adds and taken over inverse squares, is 71 cm⁻¹.", "The lowest optical vibration's kinetic energy is 100% Bi, and the highest one's 51% S and 40% F.", "The structure's symmetry forbids piezoelectricity."]}, "run_times": {"this_property": ["r²SCAN+rVV10 finite-difference Γ-point phonons with their ground state (12 atoms, 72 k-points): 35 s on 16 vCPUs (AMD EPYC).", "r²SCAN DFPT permittivity and Born charges with their ground state (12 atoms, 72 k-points, further k-points of its own for the field's response): 20 s on 16 vCPUs (AMD EPYC).", "Together these used 15 vCPU-minutes."]}}